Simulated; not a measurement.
{"property": "capture of carriers at a defect's level", "host": "wurtzite ZnO", "formula": "ZnO", "space_group": "P6_3mc", "defect": "Mg on a site of Zn next to S on a site of O", "symbol": "Mg_Zn–S_O", "level": "(+2/+1)", "method": "Every value is calculated by DFT, and not measured, in our plane-wave PAW DFT code. Each is under its method's name: the screened hybrid HSE06; DD-r²SCAN, which is r²SCAN with a share of 1/ε∞ = 0.229 of unscreened exact exchange; the middle-range hybrid HISS; or plain r²SCAN, whose gap is too narrow. The cell has 140 sites, on r²SCAN's lattice, with one mean-value k-point and smooth cutoffs centred on 510 eV (HSE06 and HISS) and 540 eV (DD-r²SCAN and r²SCAN). Each charge's start came from a search of many sites, shapes and spins in r²SCAN and HSE06, on an earlier build. HSE06 relaxed those starts. To find two states that a downhill path joins, one charge's structure is then given the other charge and relaxed. Each method relaxed both states at those spins, and followed each along the line through the minima, with closed shells kept unpolarised. Lower electronic states were searched for at both minima's structures, and not at the other points. The points take a looser SCF tolerance than the default, which moved a test's energy by under 0.2 meV. Where the carrier leaves its orbital on the defect, the difference of the two curves is extended as a straight line. Levels have Kumagai and Oba's correction (Phys. Rev. B 89, 195205), and count from that method's own band edges. The ions beyond the cell are added, as a second vibration that a point charge displaces, to the relaxation energies, Huang–Rhys factors, light, barriers and cross-sections. Cross-sections follow Alkauskas, Yan and Van de Walle (Phys. Rev. B 90, 075202), on each method's anharmonic curves. All take HSE06's electron–phonon coupling with the bands within 26 meV of the edge, uncorrected for the cell's charge, and a point charge's Sommerfeld factor at HSE06's harmonic mean mass. That analysis is by our own code. There is no spin–orbit coupling, dispersion term, vibrational entropy or narrowing of the gap by vibrations.", "lab_check": {"result": "This kind missed most of the marks that were set before it was compared with measurements. Only its levels passed. The figures are HSE06's, mostly for Si, Ge and GaN, and no gate oxide or silicon nitride was checked.", "levels": "Passed in HSE06 and DD-r²SCAN, and missed in the other two. 55 of 57 were found, and missed by 0.13 eV on average (10% of the gap), and by up to 0.67. DD-r²SCAN's missed by 0.13, HISS's by 0.18 and r²SCAN's by 0.28. Differences within a host missed by 0.14 eV, which is 90% of their mean size, though those over 0.2 eV had the right sign in 93% of pairs. The only three in oxides (Ga₂O₃ and ZnO) were all about 0.4 eV too shallow (34 to 71% of their depth). HSE06's gaps of GaN and AlN are 8% too narrow, and the other hybrids' 5 to 16% too wide. Oxides' gaps may be further off.", "relaxation_energies": "Missed. 20 were too large by 0.17 eV on average (53% of the measured mean), as an offset and not a factor, and the other hybrids' were larger still. In GaN about 0.07 eV of that comes from how the measured ones are defined. Changes within a host were good to 28%, and those over 0.1 eV had the right sign in 96% of pairs. Ten phonon energies were 37% too low, largely as they leave out the ions beyond the cell.", "light": "Missed. All 16 energies were too low, by 0.45 eV on average (17%; DD-r²SCAN's missed by 12% and HISS's by 11%) and by up to 1.3 in ZnO, though changes over 0.2 eV within a host all had the right sign. Ten widths in GaN were within 11% on average, but their order was unreliable.", "cross_sections": "Missed badly. 30 of 44 got a value. The 16 that release under three times their relaxation energy were off by a median factor of 10, and by up to 10⁵. The other 14 were off by a median factor of about 6,000, and by up to 10¹⁰ or more, nearly all too low, as were all 7 at attractive centres.", "barriers": "Missed. The cross-sections' own had a value for only 11, which missed by 0.02 eV on average, or as much as their size. Of the 16 classical barriers on the curves, 8 were under 0.1 eV, and the rest were 0.12 to 2.3 eV. So a high barrier or a small cross-section here doesn't show that the real capture is slow."}, "known_error": "A random sample, of 69 levels of 25 defects, was repeated in HSE06 in a cell about twice as large, at one k-point. In gaps over 2 eV the levels moved by 0.3% of the gap on average, the relaxation energies by 1.5% of their mean and the barriers by 5% of theirs. In narrower gaps those were 1.3%, 7% and 27%, the last mostly in a few cases. Cross-sections typically moved under twofold, but at worst by over 10⁵ (in Ge). By the later, fuller set of those repeats, about one in nine distances between the minima, and one in seven Huang–Rhys factors, moved by 10% or more. Searching 26 crossings in all coordinates changed their barriers by about 20% of their mean, and lowered 5 by over 0.1 eV. In a small cell, VASP's HSE06 repeated 172 sums of the two relaxation energies to 0.3% of their mean in the wider gaps, and to 0.5% in the narrower. In one more it ended in another electronic state, and was 55% higher. A barrier that rests on an extended curve is rough. Searching 61 defects again, with three times the random moves, found a lower state at 7 of their 183 stable charges (4%).", "definitions": "Q is the mass-weighted distance along the straight line from the higher charge's minimum (x = 0) to the lower's (x = 1). A charge's relaxation energy is its energy at the other's structure above its own minimum. Its phonon energy is from the cell's curvature along Q about that minimum, and its Huang–Rhys factor counts the phonons in its relaxation. A barrier on the curves is the least classical energy at which the two states meet, with the carrier at its band's edge. Tunnelling or a crossing off the line can make a real activation energy far lower, and a repulsive centre's field adds to it. Marcus's is (released − λ)²/4λ, for the mean relaxation energy λ, where the two are within twofold. A capture is inverted if it releases more than the final charge's relaxation energy. Light's energies are vertical ones, between the level and that band's edge. They're given where they lie in the gap and both charges keep the carrier on the defect, and don't show that it glows. A width is at half height, for a Gaussian. It takes one vibration along the line for all those in the cell, and so is narrower than they would give wherever soft and stiff ones both take part. A cross-section is for direct capture by many phonons alone, into one final structure, and is the coefficient over √(3kT/m), with the density-of-states mass. It leaves out capture through excited or hydrogen-like states, other vibrations, Auger capture and light, so a real one can be far larger. The carrier is taken to be in its band, though many oxides trap holes by themselves. A host's atom between the sites, with an empty site beside it, has sometimes just swung aside by about 1 Å, with its bonds whole. A small v is a vacancy.", "notes_with_values_in_HSE06_unless_they_name_another_method": ["Some of these results are doubtful; see the notes after them."], "band_gap_eV": {"HSE06": 2.54, "DD-r²SCAN": 3.35, "HISS": 3.46, "r²SCAN": 1.26}, "level_above_valence_band_eV": {"HSE06": 0.24, "DD-r²SCAN": 0.56, "HISS": 0.77}, "distance_between_the_minima_u½Å": {"HSE06": 9.88, "DD-r²SCAN": 9.67, "HISS": 9.34}, "longest_move_of_an_atom_Å": {"HSE06": 1.11, "DD-r²SCAN": 1.1, "HISS": 1.08}, "part_of_each_relaxation_energy_from_ions_beyond_the_cell_eV": 0.21, "states": [{"charge": 2, "net_spin_μB": 0, "structure_in_HSE06": "One Mg lies on a 4-fold site of Zn, with 3 O at 1.91 to 1.94 Å and 1 S at 2.51 Å. One S lies 0.53 Å from a 4-fold site of O, with 1 O at 1.71 Å, 3 Zn at 2.28 to 2.60 Å and 1 Mg at 2.51 Å. Those two atoms are 2.51 Å apart. Of the host's other atoms, these have drawn together: Zn–O from 3.23 to 2.20 Å. Of the host's other atoms, these have drawn apart: O–Zn from 1.98 to 3.41 Å.", "relaxation_is_a_rough_one_from_an_extended_curve_in": "HSE06 and DD-r²SCAN", "relaxation_energy_eV": {"HSE06": 2.43, "DD-r²SCAN": 1.97, "HISS": 2.01}, "phonon_energy_meV": {"HSE06": 52, "DD-r²SCAN": 53, "HISS": 58}, "Huang_Rhys_factor": {"HSE06": 46.0, "DD-r²SCAN": 36.0, "HISS": 34.0}}, {"charge": 1, "net_spin_μB": 1, "structure_in_HSE06": "One Mg lies 0.37 Å from a 4-fold site of Zn, with 3 O at 1.92 to 1.93 Å and 1 S at 2.38 Å. One S lies on a 4-fold site of O, with 3 Zn at 2.28 to 2.32 Å and 1 Mg at 2.38 Å. Those two atoms are 2.38 Å apart.", "relaxation_is_a_rough_one_from_an_extended_curve_in": "HSE06, DD-r²SCAN and HISS", "relaxation_energy_eV": {"HSE06": 2.91, "DD-r²SCAN": 3.12, "HISS": 3.28}, "phonon_energy_meV": {"HSE06": 32, "DD-r²SCAN": 32, "HISS": 32}, "Huang_Rhys_factor": {"HSE06": 88.0, "DD-r²SCAN": 94.0, "HISS": 98.0}}], "electron_capture": {"reaction": "Mg_Zn–S_O(+2) + e⁻ → Mg_Zn–S_O(+1)", "centre": "attractive", "energy_released_eV": {"HSE06": 2.31, "DD-r²SCAN": 2.79, "HISS": 2.69}, "barrier_rests_on_an_extended_curve_in": "HSE06, DD-r²SCAN and HISS", "barrier_on_the_curves_eV": {"HSE06": 0.09, "DD-r²SCAN": 0.02, "HISS": 0.08}, "Marcus's_barrier_eV": {"HSE06": 0.01, "DD-r²SCAN": 0.01, "HISS": 0.0}, "no_cross_section": "No usable electron–phonon coupling was obtained."}, "hole_capture": {"reaction": "Mg_Zn–S_O(+1) + h⁺ → Mg_Zn–S_O(+2)", "centre": "repulsive", "energy_released_eV": {"HSE06": 0.24, "DD-r²SCAN": 0.56, "HISS": 0.77}, "Marcus's_barrier_eV": {"HSE06": 0.56, "DD-r²SCAN": 0.39, "HISS": 0.33}, "no_cross_section": "No usable electron–phonon coupling was obtained."}, "agreement_between_methods": {"the_level_lies": {"in the gap's lower half": "HSE06, DD-r²SCAN and HISS"}, "the_lower_barrier_on_the_curves_is": {"the electron's": "HSE06, DD-r²SCAN and HISS"}, "the_electron's_capture_is": {"not inverted": "HSE06, DD-r²SCAN and HISS"}, "the_hole's_capture_is": {"not inverted": "HSE06, DD-r²SCAN and HISS"}, "range_of_λ_among_the_hybrids_as_percent_of_its_mean": 5}, "atoms_in_HSE06": {"orbital_that_takes_the_carrier": "By Löwdin's projections at x = 0.5 and one k-point, which can make like atoms differ, it has 41% on S1 (mostly p) and 24% on O1 (mostly p), and 8% on the half of the atoms that is furthest from the defect.", "bonds_and_near_distances_that_change_most_Å_from_+2_to_+1": ["O1–S1 1.713 → 3.293", "O1–Zn7 3.413 → 1.985", "Zn3–O5 2.199 → 2.833", "Zn3–Zn5 2.705 → 3.003", "Zn3–Zn6 2.700 → 2.995", "O1–Zn4 2.250 → 1.971"], "columns": "atom | place at x = 0, in Å from the defect's middle | move to x = 1, in Å | moments at x = 0 and 1, in μB | Bader charges likewise", "nearest_atoms": ["Mg1 | -0.93 0.69 0.49 | -0.08 0.13 0.12 | 0.00 0.01 | 1.72 1.72", "S1 | 0.93 -0.69 -0.49 | 0.00 0.36 0.33 | 0.00 0.40 | -0.19 -0.84", "O1 | 0.93 -1.67 -1.89 | -0.02 -0.58 -0.94 | 0.00 0.01 | -1.17 -1.30", "O2 | -2.41 -0.33 -0.15 | 0.01 0.04 0.03 | 0.00 0.00 | -1.41 -1.41", "O3 | -0.73 2.49 -0.14 | -0.02 0.07 0.01 | 0.00 0.01 | -1.41 -1.41", "O4 | -0.70 0.62 2.41 | -0.05 0.04 0.11 | 0.00 0.01 | -1.40 -1.40", "Zn1 | 0.91 -2.59 0.77 | 0.02 0.08 -0.21 | 0.00 0.06 | 1.24 1.25", "Zn2 | 2.72 0.66 0.47 | 0.05 0.10 0.15 | 0.00 0.02 | 1.25 1.24", "Zn3 | 0.91 0.01 -2.99 | -0.02 -0.36 0.51 | 0.00 0.04 | 1.29 1.25", "Zn4 | -0.80 -3.10 -1.94 | 0.09 -0.02 -0.20 | 0.00 0.00 | 1.31 1.31", "O5 | 0.90 -0.24 -5.18 | 0.00 -0.06 -0.14 | 0.00 0.00 | -1.31 -1.31", "Zn5 | 2.69 0.73 -4.88 | -0.15 -0.08 0.11 | 0.00 0.01 | 1.30 1.31", "Zn6 | -0.89 0.73 -4.88 | 0.14 -0.08 0.09 | 0.00 0.00 | 1.30 1.31", "Zn7 | 0.91 -2.16 -5.27 | 0.00 -0.06 0.45 | 0.00 0.00 | 1.27 1.31"]}, "curves_in_HSE06": {"columns": "x | Q in u½Å | the cell's energy in eV above its own minimum, of Mg_Zn–S_O(+2) | of Mg_Zn–S_O(+1). Brackets mark a point that the curve leaves out, as one charge's electrons are changing their state there or before it, and a dash one that wasn't obtained.", "points": ["-0.23 | -2.32 | 2.673 | (5.059)", "-0.19 | -1.86 | 1.458 | (3.848)", "-0.14 | -1.33 | 0.634 | (3.027)", "-0.09 | -0.93 | 0.274 | (2.667)", "0.00 | 0.00 | 0.000 | (2.364)", "0.10 | 0.99 | 0.181 | 2.077", "0.20 | 1.98 | 0.560 | 1.582", "0.30 | 2.96 | 0.971 | 1.185", "0.40 | 3.95 | 1.305 | 0.900", "0.50 | 4.94 | 1.487 | 0.688", "0.60 | 5.93 | (1.505) | 0.513", "0.70 | 6.92 | (1.402) | 0.353", "0.80 | 7.91 | (1.223) | 0.208", "0.90 | 8.89 | (1.042) | 0.085", "1.00 | 9.88 | (0.945) | 0.000", "1.15 | 11.33 | (1.246) | 0.327", "1.19 | 11.78 | (1.532) | 0.621", "1.27 | 12.56 | (2.351) | 1.452", "1.34 | 13.24 | (3.560) | 2.671"]}, "host_crystal": {"primitive_cell_Å": ["3.2354 0.0000 0.0000", "-1.6177 2.8020 0.0000", "0.0000 0.0000 5.2115"], "supercell_matrix": [[2, 4, -1], [1, -3, -1], [-4, -3, -1]], "nearest_image_Å": 12.4, "means_over_directions_in_r²SCAN": {"optical_permittivity": 4.36, "static_permittivity": 9.08, "mean_longitudinal_optical_phonon_meV": 70}, "masses_of_one_band_and_valley_in_HSE06": {"electron": {"density_of_states": 0.25, "harmonic_mean": 0.25}, "hole": {"density_of_states": 1.7, "harmonic_mean": 0.7}}}, "notes_on_the_results": {"notes_with_values_in_HSE06_unless_they_name_another_method": ["At the other charge's structure Mg_Zn–S_O(+2) has a lower electronic state than the one whose values are given: by 0.51 eV in HISS (net spin 2 μB).", "This Mg_Zn–S_O(+1) lies 0.13 eV above the lowest that was found at that charge, and so is metastable. The level between the two charges' lowest states is at 0.11 eV from the valence band's edge.", "Mg_Zn–S_O(+1) is never the lowest charge (a negative U), by at least 0.04 eV: +2 and 0 are equal at 0.07 eV from the valence band's edge.", "In the search for starts this pair at +2 and +1 lay above its separated parts at every Fermi level, so there it isn't bound, and would last only while they can't move.", "In HSE06 and DD-r²SCAN an atom moves by over 0.6 Å, so one straight vibration describes the change only roughly.", "In HISS the relaxation energy of Mg_Zn–S_O(+2) is from a calculated point that the curves leave out, where the carrier has partly spread. The extended curve passes above it, at 2.35 eV, since the spreading lowers that point and the extension can overshoot.", "In HISS a curve has a hump between the minima, so the straight line is a poor path, and its barriers, phonon energies and cross-sections may be far off.", "In r²SCAN a carrier spread over the cell on relaxing, so there are no values."]}, "run_times": ["HSE06 relaxation and search for lower electronic states in our DFT code, 4 runs (140 atoms): 31 to 293 s each on one H100.", "HSE06 in our DFT code: both charges' relaxations, the points of both curves, and the searches for lower electronic states (140 atoms): 265 s on one H100.", "HSE06 relaxation of the perfect supercell, and band edges in the primitive cell, in our DFT code (140 atoms): 13 s on one H200.", "DD-r²SCAN in our DFT code: both charges' relaxations, the points of both curves, and the searches for lower electronic states (140 atoms): 354 s on one H100.", "DD-r²SCAN relaxation of the perfect supercell, and band edges in the primitive cell, in our DFT code (140 atoms): 17 s on one H200.", "HISS in our DFT code: both charges' relaxations, the points of both curves, and the searches for lower electronic states (140 atoms): 374 s on one H100.", "HISS relaxation of the perfect supercell, and band edges in the primitive cell, in our DFT code (140 atoms): 26 s on one H200.", "r²SCAN in our DFT code: both charges' relaxations, the points of both curves, and the searches for lower electronic states (140 atoms): 1,001 s on 32 vCPUs (Intel Xeon 6975P-C).", "r²SCAN relaxation of the perfect supercell, and band edges in the primitive cell, in our DFT code (140 atoms): 12 s on 32 vCPUs (AMD EPYC)."]}